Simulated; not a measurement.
{"formula": "Sc6Ru5Ga", "space_group": "Immm", "property": "Mössbauer parameters", "of": {"nucleus": "99Ru"}, "method": {"name": "r²SCAN", "program": "dft", "known_error": "In our tests its isomer shifts missed 11 measured ones by 0.06 mm/s on average, of a range of 1.9."}, "notes": ["The parameters are for atoms at rest. Velocities are for the γ ray of 89.4 keV. The coupling is eQVzz, for the excited level's tabulated quadrupole moment Q of +231 mb (Stone, IAEA, INDC(NDS)-0833, 2021). A site's number counts its element's sites in the structure's order.", "The isomer shift is against Ru metal, from the density at the nucleus by a straight line that is fitted to the measured shifts of 11 sites. Four of those are complex ions, which we calculated in salts of our own choice. We haven't compared this nucleus's calculated couplings with measured ones."], "structure": {"cell": {"a": 4.54, "b": 6.467, "c": 13.579}, "sites": [["Sc", "4g", 0, 0.236, 0], ["Sc", "8l", 0, 0.257, 0.3286], ["Ru", "2b", 0, 0.5, 0.5], ["Ru", "4i", 0, 0, 0.1674], ["Ru", "4j", 0.5, 0, 0.338], ["Ga", "2c", 0.5, 0.5, 0]], "relaxed_in": "r²SCAN", "starting_structure": "a calculated one from the Alexandria database"}, "values": {"sites": {"Ru1": {"isomer_shift_mm_per_s": -0.07, "quadrupole_coupling_mm_per_s": 0.66, "Vzz_1e21_V_per_m2": 8.47, "asymmetry": 0.38, "Vzz_axis": "along b"}, "Ru2": {"isomer_shift_mm_per_s": -0.13, "quadrupole_coupling_mm_per_s": -0.04, "Vzz_1e21_V_per_m2": -0.51, "asymmetry": 0.73, "Vzz_axis": "along a"}, "Ru3": {"isomer_shift_mm_per_s": -0.1, "quadrupole_coupling_mm_per_s": -0.26, "Vzz_1e21_V_per_m2": -3.31, "asymmetry": 0.27, "Vzz_axis": "along b"}}, "mean_isomer_shift_mm_per_s": -0.11}, "ground_state": {"method": "r²SCAN", "program": "dft", "energy_above_hull_meV_per_atom": 0, "magnetic_order": "none"}, "notes_on_the_results": {"notes": ["At Ru2, a coarser mesh of k-points changes the quadrupole coupling by 0.01 mm/s.", "By Löwdin's projections, Ru1's d orbitals hold 7.58 electrons, and dxy + dx²−y² − (dxz + dyz)/2 − dz² is +0.06, with z along the axis of Vzz; Ru2's d orbitals hold 7.60 electrons, and dxy + dx²−y² − (dxz + dyz)/2 − dz² is −0.01, with z along the axis of Vzz; Ru3's d orbitals hold 7.60 electrons, and dxy + dx²−y² − (dxz + dyz)/2 − dz² is −0.02, with z along the axis of Vzz. These counts move charge from anions to cations, so they compare only between sites with like neighbours, and to about 0.03 electron. A positive imbalance makes Vzz more positive, but uneven p orbitals, which aren't counted, often outweigh it."]}, "run_times": {"this_property": ["r²SCAN single point with electric field gradients, 2 runs (12 atoms): 12 s (480 k-points) and 18 s (960 k-points) on 16 vCPUs (AMD EPYC).", "r²SCAN single point (12 atoms, 480 k-points): 19 s on 16 vCPUs (AMD EPYC).", "Together these used 13 vCPU-minutes."]}}